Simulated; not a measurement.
{"formula": "Sr4PdO6", "space_group": "R-3c", "property": "core-level shift in X-ray photoemission", "of": {"line": "Sr 3d", "reference": "strontium, in space group 225"}, "method": {"name": "r²SCAN without spin–orbit coupling, with a core electron taken out of one atom in a supercell of 44 atoms, and the valence electrons relaxed (ΔSCF). Our own script subtracts the reference crystal's result", "program": "VASP 6.6.1, with our DFT code and pydefect 0.10.1 for a charged supercell's images", "known_error": "In our tests on 16 lines of oxides with a gap, 11 shifts were 0.4 to 1.5 eV above the measured ones, by 1.1 on average, and the others, which were Ti's and those of the narrow-gap Bi₂O₂Se, were up to 0.8 below them."}, "notes": ["The hole leaves the supercell charged. The screening part includes a correction of +0.53 eV for its periodic images, with the electrons' permittivity of 4.5 to 4.7 that our DFT code gives in r²SCAN.", "Counted from the valence band's top, as the known error's measurements of such crystals are too, a shift tells as much of that top as of the atom's charge. Counted from the Fermi level, as most spectra are, the line would lie higher by up to that top's real distance from the conduction band. The top is r²SCAN's, whose error differs between kinds of state, so a small shift between two crystals with unlike tops may be the functional's.", "The sites of Sr are numbered as the structure lists them, and a value without a site is the mean over its atoms.", "A positive shift is a higher binding energy than the reference's. The initial-state part is from the level's depth in the ground state, and the screening part is positive where the hole is screened less well than in the reference. Satellites, vibrations and surfaces are left out.", "The level's depth is from the crystal's own cell, and the screening part from two runs of the supercell with the same settings, with the hole and without. There the hole's atom is a species of its own, and the others may have softer PAW files.", "The reference was calculated at its measured structure.", "The remaining notes are on the crystal's structure and ground state.", "In our tests on compounds of Rh, Ir, Pd, Pt or Au with oxygen or a halogen, the gap in r²SCAN was typically 30 to 50% narrower than HSE06's, which may itself be too wide."], "structure": {"cell": {"a": 9.725, "c": 11.901}, "sites": [["Sr", "6a", 0, 0, 0.25], ["Sr", "18e", 0.3696, 0, 0.25], ["Pd", "6b", 0, 0, 0], ["O", "36f", 0.0271, 0.1848, 0.4004]], "relaxed_in": "r²SCAN", "starting_structure": "a calculated one from the Materials Project"}, "values": {"binding_energy_from_the_valence_band_top_eV": 131.32, "binding_energy_shift_eV": -2.88, "initial_state_part_eV": -4.38, "screening_part_eV": 1.5, "binding_energy_from_the_valence_band_top_by_site_eV": {"Sr1": 130.81, "Sr2": 131.49}, "binding_energy_shift_by_site_eV": {"Sr1": -3.39, "Sr2": -2.71}, "initial_state_part_by_site_eV": {"Sr1": -4.83, "Sr2": -4.23}, "screening_part_by_site_eV": {"Sr1": 1.44, "Sr2": 1.52}, "counted_from": "the valence band's top", "reference_counted_from": "the Fermi level"}, "ground_state": {"method": "r²SCAN", "program": "our DFT code", "energy_above_hull_meV_per_atom": 0, "magnetic_order": "none"}, "run_times": {"this_property": ["Our DFT code, r²SCAN DFPT permittivity and Born charges with their ground state (22 atoms, 54 k-points, 96-point k-mesh for the field's response in a reduced basis): 74 s on one H100 GPU.", "pydefect, image-charge correction: 2 s on 4 vCPUs (AMD EPYC).", "Its runs, timed or not, include those on its reference."]}}